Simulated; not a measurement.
{"formula": "BaYPd10", "space_group": "Pmmm", "property": "electric field gradients and quadrupole couplings", "method": {"name": "r²SCAN", "program": "our DFT code", "known_error": "In our tests on 74 crystals, 83 quadrupole couplings of various elements lay typically 10% from the measured ones, and within 25% four times in five, though small ones can be far off."}, "notes": ["The gradients are for atoms at rest. Vzz is the tensor's principal value of largest size. A coupling is the size of eQVzz/h, for the isotope's tabulated quadrupole moment Q (Stone, IAEA, INDC(NDS)-0833, 2021). A site's number counts its element's sites in the structure's order."], "caution": "Some of these results are doubtful; see the notes after them.", "structure": {"cell": {"a": 4.458, "b": 5.346, "c": 9.333}, "sites": [["Ba", "1a", 0, 0, 0], ["Y", "1g", 0, 0.5, 0.5], ["Pd", "1d", 0.5, 0, 0.5], ["Pd", "1f", 0.5, 0.5, 0], ["Pd", "2q", 0, 0, 0.3448], ["Pd", "2r", 0, 0.5, 0.1868], ["Pd", "4v", 0.5, 0.2528, 0.258]], "relaxed_in": "r²SCAN", "starting_structure": "a guess, made by putting other elements into a known structure and scaling its cell"}, "values": {"sites": {"Ba": {"Vzz_1e21_V_per_m2": 5.87, "asymmetry": 0.37, "Vzz_axis": "along a", "isotope": "137Ba", "quadrupole_coupling_size_MHz": 33.5, "highest_NQR_line_MHz": 17.1}, "Y": {"Vzz_1e21_V_per_m2": 9.04, "asymmetry": 0.14}, "Pd1": {"Vzz_1e21_V_per_m2": 2.63, "asymmetry": 0.22, "isotope": "105Pd", "quadrupole_coupling_size_MHz": 41.9, "highest_NQR_line_MHz": 12.5}, "Pd2": {"Vzz_1e21_V_per_m2": 5.62, "asymmetry": 0.98, "isotope": "105Pd", "quadrupole_coupling_size_MHz": 89.8, "highest_NQR_line_MHz": 23.8}, "Pd3": {"Vzz_1e21_V_per_m2": -1.8, "asymmetry": 0.26, "isotope": "105Pd", "quadrupole_coupling_size_MHz": 28.8, "highest_NQR_line_MHz": 8.53}, "Pd4": {"Vzz_1e21_V_per_m2": -5.44, "asymmetry": 0.25, "isotope": "105Pd", "quadrupole_coupling_size_MHz": 86.8, "highest_NQR_line_MHz": 25.7}, "Pd5": {"Vzz_1e21_V_per_m2": 3.35, "asymmetry": 0.71, "isotope": "105Pd", "quadrupole_coupling_size_MHz": 53.5, "highest_NQR_line_MHz": 14.8}}}, "ground_state": {"method": "r²SCAN", "program": "our DFT code", "energy_above_hull_meV_per_atom": 36, "magnetic_order": "none"}, "notes_on_the_results": {"notes": ["The gradient at Pd1, Pd2, Pd3, Pd4 and Pd5 is what is left of large parts that cancel. In our repeats of gradients over 0.3 × 10²¹ V/m² that passed our other checks, our DFT code's and VASP's sizes differed by over a quarter at 3 of 36 sites of Pd and 12 of 55 of Pt.", "At Y, Pd1, Pd2, Pd3, Pd4 and Pd5, a coarser mesh of k-points may change the gradient by up to a quarter, or by 0.04 × 10²¹ V/m² where it is small.", "Where the asymmetry is near 1, Vzz's sign and axis say little."]}, "run_times": {"this_property": ["Our DFT code, r²SCAN single point with electric field gradients (12 atoms, 880 k-points): 17 s on 16 vCPUs (AMD EPYC).", "Our DFT code, r²SCAN single point with electric field gradients (12 atoms, 392 k-points): 75 s on 4 vCPUs (Intel Xeon).", "Together these used 9.5 vCPU-minutes."]}}